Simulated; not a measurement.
{"formula": "La3SnTe2", "space_group": "C2/c", "property": "plasma frequency and Fermi velocity", "method": {"name": "r²SCAN+rVV10", "program": "The DFT code and BoltzTraP2 26.3.1", "known_error": "In our tests on 28 metals, its plasma frequencies missed the measured ones by 13% in the median and were mostly too high, most of all in the magnets Fe and FeSn, at 1.7 and 2.6 times the measured."}, "notes": ["BoltzTraP2 interpolated the bands from 424 irreducible k-points. The sums over the Fermi surface are at 300 K, without spin–orbit coupling. The plasma frequency is Drude's, unscreened. All electrons are taken to have one mean free path λ, which isn't calculated. Correlations that make electrons heavier are left out."], "values": {"plasma_frequency_eV": 3.08, "rms_fermi_velocity_1e5_m_per_s": 5.82, "resistivity_times_mean_free_path_1e-16_ohm_m2": 30.7, "lowest_plasma_frequency_eV": 2.92, "highest_plasma_frequency_eV": 3.2, "resistivity_times_mean_free_path_along_best_axis_1e-16_ohm_m2": 28.6, "resistivity_times_mean_free_path_along_worst_axis_1e-16_ohm_m2": 33.9}, "structure": {"cell": {"a": 7.981, "b": 13.811, "c": 7.972, "beta": 109.62}, "sites": [["La", "4c", 0.25, 0.25, 0], ["La", "8f", 0.2405, 0.0802, 0.4989], ["Sn", "4e", 0, 0.914, 0.25], ["Te", "4e", 0, 0.2525, 0.25], ["Te", "4e", 0, 0.5828, 0.25]], "relaxed_in": "r²SCAN+rVV10", "starting_structure": "a calculated one from the Alexandria database"}, "ground_state": {"method": "r²SCAN+rVV10", "program": "dft", "energy_above_hull_meV_per_atom": 0, "magnetic_order": "none"}, "notes_on_the_results": {"notes": ["The plasma frequency is 3.20 eV along b, 3.12 at 17° from a and 2.92 at 17° from the normal to the ab plane, with a root mean square of 3.08. On their own k-mesh, these sums have 0.37 states per eV and atom at the Fermi level.", "The resistivity times λ is 28.6 × 10⁻¹⁶ Ω m² along b, 30.0 at 16° from a and 33.9 at 16° from the normal to the ab plane, with a harmonic mean of 30.7."]}, "run_times": {"this_property": ["r²SCAN+rVV10 single point with band energies, 5 runs (12 atoms, 5×5×5 k-mesh): from 18 s (bands at 64 k-points) to 46 s (bands at 320 k-points) on 16 vCPUs (AMD EPYC), summing to 2.7 min.", "BoltzTraP2, band interpolation and Boltzmann transport, 3 runs (12 atoms): from 3 s (6 bands, 64 irreducible k-points) to 3 s (5 bands, 424 irreducible k-points) on 4 vCPUs (Intel Xeon), summing to 9 s.", "Together these used 44 vCPU-minutes."]}}